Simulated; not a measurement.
{"formula": "Rb4SrU3O12", "space_group": "Im-3m", "property": "spin–orbit splittings at the band edges", "method": {"name": "r²SCAN with spin–orbit coupling", "program": "dft", "known_error": "In our tests on 11 semiconductors with no atom heavier than tellurium, r²SCAN's split-off energies were typically 5% under the measured ones (in Carrier and Wei, arXiv:cond-mat/0403409), while its gaps are usually too narrow, and its spin splittings have had only one test against measurement (Sakano et al., arXiv:1205.3005)."}, "notes": ["The bands, and so the gap, were made self-consistent with spin–orbit coupling, with no atom moved.", "The crystal has an inversion, which with time reversal keeps every level twofold, so no band's spins are split.", "The remaining notes are on the crystal's structure and ground state.", "Where empty 5f levels set the gap, that in r²SCAN can be far narrower than a hybrid functional's, and we haven't tested it against measurement.", "With spin–orbit coupling a gap in r²SCAN is usually too narrow, so it needn't be nearer the real one than the gap without."], "caution": "Some of these results are doubtful; see the notes after them.", "values": {"r²SCAN_gap_without_the_coupling_eV": 2.28, "r²SCAN_gap_with_the_coupling_eV": 1.7, "valence_top_at": "Γ", "conduction_bottom_at": "H", "valence_spin_splitting_meV": 0, "valence_spin_splitting_coefficient_α_eV_Å": 0, "conduction_spin_splitting_meV": 0, "conduction_spin_splitting_coefficient_α_eV_Å": 0}, "structure": {"cell": {"a": 8.77}, "sites": [["Rb", "8c", 0.25, 0.25, 0.25], ["Sr", "2a", 0, 0, 0], ["U", "6b", 0, 0.5, 0.5], ["O", "12d", 0.25, 0, 0.5], ["O", "12e", 0.2801, 0, 0]], "relaxed_in": "r²SCAN", "starting_structure": "a calculated one from the Alexandria database"}, "ground_state": {"method": "r²SCAN", "program": "dft", "energy_above_hull_meV_per_atom": 0, "magnetic_order": "none"}, "notes_on_the_results": {"notes": ["Without the coupling, the valence edge at Γ is a threefold level. With it, the second pair of levels there lies under 1 meV lower than the first, and the third 732 meV lower. The closest fit to one threefold level has a split-off energy of 732 meV. That doesn't count as a value, since without the coupling another level lies 313 meV lower, and the coupling here may be strong enough to mingle the two.", "Without the coupling, the conduction edge at H has three levels within 43 meV. With it, the second pair of levels there lies 137 meV higher than the first, and the third 137 meV higher. The closest fit to one threefold level has a split-off energy of 131 meV. That doesn't count as a value, since they may be unrelated f levels of U."]}, "run_times": {"this_property": ["r²SCAN+SOC single point with band energies (20 atoms, 3×3×3 k-mesh, with a search for the band edges over many further k-points): 6 s on 16 vCPUs (AMD EPYC)."]}}